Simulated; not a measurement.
{"formula": "NaTmGe2O6", "space_group": "C2/c", "property": "band gap", "method": {"name": "HSE06, without phonons or spin–orbit coupling", "program": "our DFT code", "known_error": "In our tests on crystals other than halides to which it gave 4 to 6 eV, HSE06 missed 14 measured band gaps by 0.4 eV on average, nearly always too narrow, and 28 edges of absorption by as much, either way."}, "notes": ["Real 4f levels can lie within the gap, and absorb light below it.", "Coordinates of k are in the reciprocal axes of the conventional cell.", "The remaining notes are on the crystal's structure and ground state.", "Tm is calculated as trivalent, with its 4f electrons held in the core, so their moment and levels are left out. Its PAW file is pslibrary's, regenerated with an added f projector that was set by agreement with VASP.", "Tm's empty 4f level may really lie below the conduction band, and narrow the gap."], "values": {"band_gap_eV": 5.43, "gap_type": "indirect, but nearly direct", "valence_top_at": "zone-boundary point k = (1, 0, 0)", "conduction_bottom_at": "Γ", "least_direct_gap_eV": 5.46, "least_direct_gap_at": "Γ"}, "structure": {"cell": {"a": 10.405, "b": 9.449, "c": 5.651, "beta": 107.34}, "sites": [["Na", "4e", 0, 0.1927, 0.25], ["Tm", "4e", 0, 0.6048, 0.25], ["Ge", "8f", 0.2091, 0.0885, 0.7457], ["O", "8f", 0.1155, 0.4199, 0.1469], ["O", "8f", 0.1395, 0.2529, 0.6694], ["O", "8f", 0.1415, 0.0145, 0.9727]], "relaxed_in": "r²SCAN", "starting_structure": "a calculated one from the Alexandria database"}, "ground_state": {"method": "r²SCAN", "program": "our DFT code", "energy_above_hull_meV_per_atom": 4, "band_gap_eV": 4.31, "magnetic_order_without_4f_moments": "none"}, "run_times": {"this_property": ["Our DFT code, HSE06 single point with band energies (20 atoms, 24 k-points, bands at 3 k-points): 71 s on 16 vCPUs (Intel Xeon)."]}}